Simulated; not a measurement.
{"formula": "GeSe", "space_group": "Pnma", "property": "a dopant's or impurity's charge states, levels and formation energy", "of": {"defect": "As on Ge's site"}, "series": ["Guests on Ge's site in GeSe (Pnma)", "As on Ge's site in different crystals"], "results": {"r²SCAN+rVV10": {"method": {"name": "r²SCAN+rVV10 supercell at one k-point, searched from several starting structures in PBEsol, corrected for its size, and set against HSE06's band edges, with the energies of the states that are stable or nearly so from a larger supercell of 96 atoms at four k-points", "program": "VASP 6.6.1 for the supercells and the alignment of the band edges, and our DFT code for the host's permittivities, gap in HSE06 and competing phases, with our own scripts for the search, the relaxations and the size correction", "known_error": "As it's run here, 16 levels of single donors were 0.12 eV from measured ones on average, or 39% of their mean depth. It gave no value for 4 more, which may be the harder ones. The tests of the method as it's run here weren't blind: the calculation, and our rules for which values count, were refined after results on those cases had been seen, though nothing was fitted to them. With earlier builds and no larger supercell, a blind test missed our pass mark on 20 donors, whose depths were 0.15 eV from measured ones on average (75% of the mean depth). Formation energies were checked only for 8 interstitial 3d metals in Si, and were 0.43 eV (16%) from measured ones on average, and mostly too low.", "formation_energies": "They are VASP's, all lowered by 0.01 eV, which is our DFT code's difference from it on single points at a charge of +1, each with its own elements. That is because VASP's PAW files here are lighter."}, "values": {"host_band_gap_in_HSE06_eV": 1.36, "stable_charges": [1, -1], "transition_levels": [{"charges": "+1/-1", "above_valence_band_eV": 0.94, "below_conduction_band_eV": 0.42}], "formation_energy_with_fermi_level_at_valence_band_top_eV": {"+1": 0.32, "0": 1.37, "-1": 2.19}, "formation_energy_with_fermi_level_in_mid_gap_eV": 1.0, "growth_for_these_energies": {"favours_the_defect": "most", "chemical_potentials_from_elements_at_0_K_eV": {"As": -0.16, "Ge": 0.0}, "in_equilibrium_with": ["the phases into which the crystal would decompose, in its place", "elemental Ge", "solid GeAsSe from the Materials Project", "solid GeSe₂ from the Materials Project"]}, "capture_of_a_carrier": {"check_of_the_relaxation_energy": {"method": "r²SCAN+rVV10 in VASP, on its own structures, corrected for each cell's size", "in_the_first_supercell_at_one_k_point_eV": 0.66, "in_96_atoms_with_four_k_points_eV": 0.61, "doubt": "With the atoms held in the first supercell, that method's carrier may be mixed with its band, so that value isn't settled."}, "charge_before": -1, "captures": "hole", "zero_phonon_line_eV": 0.82, "relaxation_energy_eV": null, "mean_phonon_energy_meV": null, "huang_rhys_factor": null, "classical_barrier_to_nonradiative_capture_eV": null, "emission_peak_if_radiative_eV": null, "emission_width_at_300_K_eV": null}}, "bader_charges": {"method": "Bader's partition of r²SCAN+rVV10's density in our DFT code, on VASP's structures and spins, in units of e. They are usually much smaller than formal charges.", "by_the_cell's_charge": {"+1": {"guest": 0.57, "atom_that_it_replaces": 0.69, "nearest_neighbours": [{"element": "Se", "count": 3, "mean_charge": -0.52, "in_the_perfect_crystal": -0.69}]}, "−1": {"guest": 0.17, "atom_that_it_replaces": 0.69, "nearest_neighbours": [{"element": "Ge", "count": 1, "mean_charge": 0.59, "in_the_perfect_crystal": 0.69}, {"element": "Se", "count": 2, "mean_charge": -0.58, "in_the_perfect_crystal": -0.69}]}}}, "second_code": {"method": "Our DFT code repeated the stable states in r²SCAN+rVV10 as single points on VASP's structures and spins, with its own PAW files and its own energies of the elements. It then searched each for a lower electronic state, with the spin free and the atoms held. The structures, the band edges, any change in a larger supercell and any hydrogen-like estimate are taken from the first calculation, so those aren't checked.", "levels_above_valence_band": {"(+1/−1)": {"VASP_eV": 0.94, "dft_eV": 0.95, "difference_as_percent_of_the_gap": 0.7}}, "formation_energy_from_the_elements_in_mid_gap": {"VASP_eV": 0.84, "dft_eV": 0.84, "difference_as_percent": -0.6}, "search_by_charge": {"+1": "It found no state more than 0.05 eV lower.", "−1": "It found no state more than 0.05 eV lower."}}, "g0w0": {"method": "Our DFT code ran G₀W₀ from r²SCAN, without spin–orbit coupling, on the host's own cell, with a k-mesh of 4×3×2, and on the defect's closed shells, with the supercell's 48 sites and one k-point. A closed shell's quasiparticle gives the level with the atoms held, and our own code corrects that for the cell's size, taking its charge as a point. VASP's energy of the relaxation that follows is added where an electron leaves, and subtracted where one arrives. A level that takes several electrons at once is the mean of its steps. These levels weren't converged in the cell's size or checked against measurements, and a d or f level can depend strongly on the functional from which G₀W₀ starts.", "host's_gap_eV": 1.49, "levels": {"(+1/−1)": {"r²SCAN+rVV10's_level_as_percent_of_HSE06's_gap": 69, "G₀W₀'s_level_above_its_valence_band_eV": 1.02, "as_percent_of_its_gap": 69, "steps": [{"from_charge": 1, "to_charge": 0, "G₀W₀'s_level_with_the_atoms_held_eV": 1.49, "r²SCAN+rVV10's_relaxation_energy_eV": 0.34, "change_in_a_larger_supercell_eV": 0.05}, {"from_charge": -1, "to_charge": 0, "G₀W₀'s_level_with_the_atoms_held_eV": 0.18, "r²SCAN+rVV10's_relaxation_energy_eV": 0.66, "change_in_a_larger_supercell_eV": 0.02, "doubt": "With the atoms held in the first supercell, the carrier may be mixed with its band, so this relaxation energy isn't settled, and the level is less sure."}]}}}}, "HSE06": {"method": {"name": "HSE06 supercell at one k-point, with the atoms relaxed from where r²SCAN+rVV10 left them after a search in PBEsol, and corrected for its size, with r²SCAN+rVV10's changes of energy in a larger supercell of 96 atoms at four k-points", "program": "Our DFT code, after the semilocal runs in VASP 6.6.1, with our own scripts for the search, the relaxations and the size correction", "known_error": "As it's run here, 19 levels of single donors were 0.10 eV from measured ones on average, or 32% of their mean depth. It gave no value for 1 more, which may be the harder ones. The tests of the method as it's run here weren't blind: the calculation, and our rules for which values count, were refined after results on those cases had been seen, though nothing was fitted to them. With an earlier build of VASP, no larger supercell and the atoms held, a blind test missed our pass mark on 20 donors, whose depths were 0.13 eV from measured ones on average (59% of the mean depth)."}, "values": {"host_band_gap_eV": 1.37, "stable_charges": [1, -1], "transition_levels": [{"charges": "+1/-1", "above_valence_band_eV": 0.97, "below_conduction_band_eV": 0.39}]}}, "DD-RSH-CAM": {"method": {"name": "DD-RSH-CAM supercell at one k-point, with the atoms relaxed from where r²SCAN+rVV10 left them after a search in PBEsol, and corrected for its size, with r²SCAN+rVV10's changes of energy in a larger supercell of 96 atoms at four k-points", "program": "Our DFT code, after the semilocal runs in VASP 6.6.1, with our own scripts for the search, the relaxations and the size correction", "known_error": "As it's run here, 20 levels of single donors were 0.15 eV from measured ones on average, or 50% of their mean depth, and mostly too deep. The tests of the method as it's run here weren't blind: the calculation, and our rules for which values count, were refined after results on those cases had been seen, though nothing was fitted to them. With an earlier build of VASP, no larger supercell and the atoms held, a blind test missed our pass mark on 17 donors, whose depths were 0.19 eV from measured ones on average (79% of the mean depth)."}, "values": {"host_band_gap_eV": 1.31, "stable_charges": [1, -1], "transition_levels": [{"charges": "+1/-1", "above_valence_band_eV": 0.97, "below_conduction_band_eV": 0.34}]}}}, "formation_energy_from_the_elements_in_mid_gap": {"about": "The guest comes from its element at 0 K, and any atom that it replaces returns to its own, so no compound limits their chemical potentials. The Fermi level is in the middle of HSE06's gap, and each method has its own lowest charge there. The elements have r²SCAN's structures and magnetic orders in each method, but for weak moments and moves worth under 0.05 eV, and any change that r²SCAN found in a larger supercell is added in each. Unless it's noted otherwise, the r²SCAN and rev-vdW-DF2 values are VASP's, shifted by our DFT code's difference from it on single points in r²SCAN. The HSE06 value comes from the same code and supercells as its levels, with no dispersion forces. The rev-vdW-DF2 value comes from single points in VASP on r²SCAN's structures and spins, at each charge within 0.5 eV of the lowest in r²SCAN. HSE06's and rev-vdW-DF2's formation energies haven't been checked against measurements.", "r²SCAN+rVV10": {"program": "VASP, shifted towards our DFT code", "charge": 1, "energy_eV": 0.84}, "HSE06": {"program": "our DFT code", "charge": 1, "energy_eV": 0.81, "by_charge_with_fermi_level_at_valence_band_top_eV": {"+1": 0.12, "−1": 2.08}}, "rev-vdW-DF2": {"program": "VASP, shifted towards our DFT code", "charge": 1, "energy_eV": 0.81}, "agreement": {"on_the_sign": "they agree", "spread_eV": 0.03, "spread_as_percent_of_the_mean_size": 4}}, "explaining_quantities": {"about": "These are for the first supercell, and the charges that came out stable, except those whose energy is only an estimate. Each functional relaxes from the last one's structure, and stops once it's predicted to gain under 8 meV more (16 in r²SCAN, after its first step), so distances may be a few hundredths of an Å off its own minimum, or still the last one's. One k-point can split bonds that should be equal, by as much as 6% for a soft centre in a narrow gap, and so a splitting of that size doesn't show a real distortion. A guest's move off its site may be false too. Orbitals are Kohn–Sham ones at the supercell's one k-point, which misses the band edges, and count from that functional's own valence-band top with no correction for the cell's charge, so they aren't transition levels. The nearest atoms needn't all be bonded.", "host_band_edges_on_r²SCAN+rVV10's_structure_with_the_mean_potentials_aligned": {"r²SCAN+rVV10": {"valence_band_top_eV": 0.0, "conduction_band_bottom_eV": 1.02}, "HSE06": {"valence_band_top_eV": -0.15, "conduction_band_bottom_eV": 1.21}}, "host_static_permittivity_in_r²SCAN_principal_values": [16.9, 17.6, 22.3], "r²SCAN+rVV10": {"moments_and_shares": "within VASP's atomic spheres", "nearest_atoms_of_the_replaced_atom_Å": {"Se": [2.54, 2.55, 2.56]}, "by_charge": {"+1": {"nearest_atoms_Å": {"Se": [2.45]}, "guest_off_its_site_Å": 0.27, "largest_move_of_a_host_atom_Å": 0.17, "the_cell's_moment_μB": 0, "highest_filled_orbital": {"eV": -0.22, "percent_on_the_guest": 0}, "lowest_empty_orbital": {"eV": 1.23, "percent_on_the_guest": 12}}, "-1": {"nearest_atoms_Å": {"Se": [2.47], "Ge": [2.55, 3.03]}, "guest_off_its_site_Å": 0.89, "largest_move_of_a_host_atom_Å": 0.52, "the_cell's_moment_μB": 0, "highest_filled_orbital": {"eV": -0.01, "percent_on_the_guest": 18}, "lowest_empty_orbital": {"eV": 1.27, "percent_on_the_guest": 9}}}}, "HSE06": {"moments_and_shares": "Hirshfeld's and Voronoi's, in our DFT code", "nearest_atoms_of_the_replaced_atom_Å": {"Se": [2.53, 2.55, 2.56]}, "by_charge": {"+1": {"guest_off_its_site_Å": 0.28, "largest_move_of_a_host_atom_Å": 0.16, "the_cell's_moment_μB": 0, "highest_filled_orbital": {"eV": -0.23, "percent_on_the_guest": 0}, "lowest_empty_orbital": {"eV": 1.62, "percent_on_the_guest": 8}}, "-1": {"nearest_atoms_Å": {"Ge": [2.55]}, "guest_off_its_site_Å": 0.85, "largest_move_of_a_host_atom_Å": 0.53, "the_cell's_moment_μB": 0, "highest_filled_orbital": {"eV": -0.05, "percent_on_the_guest": 16}, "lowest_empty_orbital": {"eV": 1.67, "percent_on_the_guest": 7}}}}, "DD-RSH-CAM": {"moments_and_shares": "Hirshfeld's and Voronoi's, in our DFT code", "nearest_atoms_of_the_replaced_atom_Å": {"Se": [2.54, 2.56, 2.56]}, "by_charge": {"+1": {"guest_off_its_site_Å": 0.29, "largest_move_of_a_host_atom_Å": 0.17, "the_cell's_moment_μB": 0, "highest_filled_orbital": {"eV": -0.2, "percent_on_the_guest": 0}, "lowest_empty_orbital": {"eV": 1.57, "percent_on_the_guest": 7}}, "-1": {"nearest_atoms_Å": {"Se": [2.45], "Ge": [2.57]}, "guest_off_its_site_Å": 0.85, "largest_move_of_a_host_atom_Å": 0.53, "the_cell's_moment_μB": 0, "highest_filled_orbital": {"eV": -0.03, "percent_on_the_guest": 17}, "lowest_empty_orbital": {"eV": 1.61, "percent_on_the_guest": 6}}}}}, "structure": {"host": {"relaxed_in": "r²SCAN+rVV10", "relaxed_by": "our DFT code", "cell": {"a": 10.967, "b": 3.797, "c": 4.549}, "sites": [["Ge", "4c", 0.1245, 0.25, 0.1161], ["Se", "4c", 0.3517, 0.25, 0.9891]], "starting_structure": "a measured one from the Crystallography Open Database"}, "defect_in_r²SCAN+rVV10": {"supercell_vectors_Å": [[0.0, -3.797, -9.098], [0.0, -11.391, 0.0], [-10.967, 0.0, -4.549]], "the_16_nearest_atoms_from_the_guest_by_charge_Å": {"+1": [["Se", 2.33, 0.05, -0.66], ["Se", 0.15, 1.86, 1.58], ["Se", 0.16, -1.85, 1.6], ["Se", 0.07, -1.88, -2.87], ["Se", 0.01, 1.89, -2.86], ["Ge", -2.97, 1.85, -1.04], ["Se", -3.27, -0.04, 1.77], ["Ge", -3.0, -1.95, -1.03], ["Ge", -0.23, -3.79, -0.14], ["Ge", -0.25, 3.81, -0.14], ["Ge", 2.57, -1.91, -2.37], ["Ge", 2.52, 2.0, -2.39], ["Ge", 2.67, -1.85, 2.36], ["Ge", 2.65, 1.94, 2.33], ["Se", -3.26, -0.06, -2.73], ["Se", 2.25, -3.77, -0.66]], "-1": [["Se", 2.35, -0.7, -0.29], ["Se", 0.27, 1.07, 2.21], ["Ge", 0.0, 2.54, 0.1], ["Ge", -2.76, 1.02, -0.71], ["Se", 0.44, 1.13, -2.84], ["Se", 0.33, -2.7, 2.19], ["Ge", 2.88, 1.1, -2.08], ["Se", 0.26, -2.68, -2.57], ["Se", 2.45, 2.92, -0.34], ["Se", -3.04, -0.87, 2.18], ["Ge", -2.6, -2.77, -0.68], ["Se", -3.0, -0.88, -2.38], ["Ge", 2.81, 1.06, 2.62], ["Ge", 2.66, -2.68, -1.9], ["Ge", 0.09, -0.8, -4.35], ["Ge", -0.05, -4.59, 0.57]]}}}, "notes": {"on all the methods": ["Charges from +3 to −1 were calculated, in a supercell of 48 atoms whose images lie 9.9 Å apart. There, at one mean-value k-point, away from Γ, VASP relaxed 57 defect structures with PBEsol, and then, with r²SCAN+rVV10, the best at each charge that the defect held. A relaxation stops, often at its first step in the second functional, once it is predicted to gain under 4 meV more in the first or 8 meV in the second (16 after its first step), and that gain is counted. One that runs out of steps may have up to 50 meV left. The size correction (after Kumagai and Oba) uses a static permittivity of 17 to 22 by axis. Of the structures in PBEsol, 28 began from random distortions, at charges of +1, 0 and −1. Where PBEsol left other forms near the best there, the lowest few were relaxed in r²SCAN+rVV10 too. Last, one in PBEsol began from the best structure of a nearby charge. That stage, with its finds carried to nearby charges, lowered the first supercell's own state by 0.17 eV at 0 and 0.41 eV at −1. Since the first supercell's size can decide between close structures, three more of them, at a charge of −1, were relaxed in r²SCAN+rVV10 in a larger one too. For the charge −1 such a structure lies 0.15 eV (11% of HSE06's gap) below the earlier choice there, and 0.04 eV above it in the first supercell. It takes that one's place in both cells. A structure that was replaced didn't go on to the hybrids, in which it could be the lower.", "Only the nearest neighbours are listed, so longer bonds may be left out.", "Every value leaves out spin–orbit coupling, which in r²SCAN+rVV10 narrows the host's gap by 0.02 eV (2%).", "The host was relaxed with its symmetry kept. On a coarser k-mesh that both codes took, VASP's gap with the supercell's PAW files differs from our DFT code's in HSE06 by −0.004 eV (−0.3%), and in DD-RSH-CAM by +0.037 eV (+2.8%).", "DD-RSH-CAM's share of exact exchange comes from the electronic permittivity in r²SCAN, and wasn't made self-consistent. Fitted to the screening in the random-phase approximation on r²SCAN's bands, its inverse range is 1.23 Å⁻¹.", "The search can still miss a lower structure. In 91 settled defects of a random sample, twelve further random starting structures at each charge that they held lowered the least energy at some Fermi level by over 0.1 eV in 11, in r²SCAN's first supercell. The median of those falls was 0.4 eV (17% of the gap), and the largest 1.9 eV. Counting unstable charges too, 27 of 424 states fell by over 0.1 eV. This record's values include no such further random structures.", "At a charge of 0 and −1, the stage with random starts replaced the search's earlier state, for a gain of under 0.5 eV. That earlier state may not have gone on to any larger supercell or hybrid, where it could be the lower. ", "To scale any error here, 0.1 eV is 7.4% of this crystal's gap in HSE06. The tests and other runs of ours that the methods' notes cite mostly used earlier builds of the programs."], "on r²SCAN+rVV10": ["Aligned by the mean electrostatic potential, HSE06's valence-band top lies 0.15 eV below r²SCAN+rVV10's, and its conduction-band bottom 0.19 eV above r²SCAN+rVV10's, whose gap is 1.02 eV with the supercell's settings. Unless it is said below, a deep level stays put while those edges move, so its depth changes by that edge's shift.", "With r²SCAN+rVV10, VASP also relaxed the states that are stable or nearly so in a larger supercell, of 96 atoms whose images lie 14.2 Å apart, and corrected them likewise. That changed their energies by +0.01 eV at +1, +0.05 eV at 0 and +0.07 eV at −1. In that cell they and the perfect crystal were last relaxed with four k-points in place of one, which by itself changed their energies by up to 0.01 eV. The results include those changes, while the structures and the relaxation that follows a capture are the first cell's. Any other charge takes the change of the nearest one that was repeated, or of that one's earlier structure where the larger cell chose another. Counting from the valence-band top, and with the structures that the larger cell chose, the first cell alone gave (+1/−1) at 0.90 eV.", "The level (+1/−1) takes more than one electron at once (negative U), and there the charge 0 lies 0.12 eV higher.", "At a charge of −1, it has 2 Se at 2.47 Å and 1 Ge at 2.55 Å, where Ge had 3 Se at 2.56 Å (of which 1 Se is now 3.49 Å away), and lies 0.9 Å off the site.", "These energies put the crystal 12 meV per atom above its competing phases of other formulas, which is within the functional's error, so it is taken as level with them, which narrows the chemical potentials' range or fixes them.", "At a charge of −1 the defect can capture a hole from the valence-band top, which frees 0.82 eV. The atoms then move, by 9.6 amu^½ Å in mass-weighted distance. Any error in HSE06's gap passes into these energies. This capture is at the level (0/−1), 0.82 eV above the valence-band top and 0.54 eV below the conduction-band bottom. That isn't among the levels above, since the state at a charge of 0 misses being stable by 0.12 eV where it comes nearest. With the atoms held, the captured hole's level lies near its band as the supercell's own run has that, which needn't be at the edge from which these energies count. So it may be mixed with that band's states, which would weaken the forces, and the relaxation energy, the phonons' energy, the Huang–Rhys factor, the barrier and any emission aren't settled. In our tests of an earlier version of this method in GaN, emission peaks were 0.15 to 0.9 eV too low, or 4 to 26% of its gap.", "The chemical potentials rest on energies at 0 K in r²SCAN+rVV10, by our DFT code, of the elements, the host and any competing phases, each relaxed within its symmetry and searched for lower magnetic states in small cells. Those phases were picked from lists of known and predicted crystals by earlier calculations and learned potentials' estimates, so one may have been missed. Unmeasured cells that seem to be only the host with a little of the guest weren't counted."], "on HSE06": ["Our DFT code then relaxed the perfect cell and three of the defect's structures in HSE06, on the same lattice but without dispersion forces. The perfect cell's atoms moved by up to 0.01 Å, which gained 0.01 eV, and the defect's structures were given the same moves beforehand. The valence-band top and the gap of 1.37 eV are HSE06's by our DFT code for the crystal's own cell, whose atoms were relaxed likewise, but on a k-mesh and with its symmetry kept. That widened the gap by 0.01 eV.", "At each structure's end our DFT code searched for a lower electronic state, with the net spin free. The atoms were held in that search, so it can miss a state that is lower only once they have moved. For the states that count it found none more than 0.03 eV lower.", "With r²SCAN+rVV10, VASP also relaxed the states that are stable or nearly so in a larger supercell, of 96 atoms whose images lie 14.2 Å apart, and corrected them likewise. That changed their energies by +0.01 eV at +1, +0.05 eV at 0 and +0.07 eV at −1. In that cell they and the perfect crystal were last relaxed with four k-points in place of one, which by itself changed their energies by up to 0.01 eV. HSE06 wasn't run in that cell, and its energies at those charges are given the same changes. Any other charge takes the change of the nearest one that was repeated, or of that one's earlier structure where the larger cell chose another.", "As the Fermi level rises through the gap, the defect's charge goes from +1 to −1. (+1/−1) lies 0.97 eV above the valence-band top and 0.39 eV below the conduction-band bottom. It takes more than one electron at once (negative U), and there the charge 0 lies 0.17 eV higher.", "Counting from the valence-band top, the study from r²SCAN+rVV10's energies, in HSE06's gap of 1.36 eV on r²SCAN's structure, has (+1/−1) at 0.94 eV.", "The defect's own relaxation in HSE06 gained 0.02 eV at +1, 0.02 eV at 0 and 0.03 eV at −1.", "The following capture's numbers are only for information, and aren't settled, since one of its two states isn't counted as stable. At a charge of −1 the defect can capture a hole from the valence-band top, which frees 0.80 eV. The atoms then move, by 9.3 amu^½ Å in mass-weighted distance, and give 0.70 eV to phonons, so the emission peaks at 0.11 eV. Of that relaxation, 0.04 eV is the correction for the cell's size, mostly for the ions' polarisation beyond it. The motion and its forces are only those within the cell. By the forces that set off that motion, the phonons' mean energy is 7 meV, and so the Huang–Rhys factor is 105. That makes the band 0.16 eV wide at half its height in the cold, and 0.45 eV at 300 K. The two states' parabolas cross 0.00 eV up, which is the classical barrier to capture without light. Any error in HSE06's gap passes into these energies. This capture is at the level (0/−1), 0.80 eV above the valence-band top and 0.56 eV below the conduction-band bottom. That isn't among the levels above, since the state at a charge of 0 misses being stable by 0.17 eV where it comes nearest."], "on DD-RSH-CAM": ["Our DFT code then relaxed the perfect cell and three of the defect's structures in DD-RSH-CAM, on the same lattice but without dispersion forces. The perfect cell's atoms moved by up to 0.01 Å, which gained 0.00 eV, and the defect's structures were given the same moves beforehand. The valence-band top and the gap of 1.31 eV are DD-RSH-CAM's by our DFT code for the crystal's own cell, whose atoms were relaxed likewise, but on a k-mesh and with its symmetry kept. That hardly changed the gap. DD-RSH-CAM's share of exact exchange falls from 100% at short range to 8% at long range, which is the inverse of the crystal's electronic permittivity, and is half way between at 0.4 Å.", "At each structure's end our DFT code searched for a lower electronic state, with the net spin free. The atoms were held in that search, so it can miss a state that is lower only once they have moved. For the states that count it found none more than 0.03 eV lower.", "With r²SCAN+rVV10, VASP also relaxed the states that are stable or nearly so in a larger supercell, of 96 atoms whose images lie 14.2 Å apart, and corrected them likewise. That changed their energies by +0.01 eV at +1, +0.05 eV at 0 and +0.07 eV at −1. In that cell they and the perfect crystal were last relaxed with four k-points in place of one, which by itself changed their energies by up to 0.01 eV. DD-RSH-CAM wasn't run in that cell, and its energies at those charges are given the same changes. Any other charge takes the change of the nearest one that was repeated, or of that one's earlier structure where the larger cell chose another.", "As the Fermi level rises through the gap, the defect's charge goes from +1 to −1. (+1/−1) lies 0.97 eV above the valence-band top and 0.34 eV below the conduction-band bottom. It takes more than one electron at once (negative U), and there the charge 0 lies 0.17 eV higher.", "Counting from the valence-band top, the study from r²SCAN+rVV10's energies, in HSE06's gap of 1.4 eV, has (+1/−1) at 0.94 eV. That puts (+1/−1) 0.42 eV below HSE06's conduction-band bottom.", "The defect's own relaxation in DD-RSH-CAM gained 0.02 eV at +1, 0.02 eV at 0 and 0.03 eV at −1.", "The following capture's numbers are only for information, and aren't settled, since one of its two states isn't counted as stable. At a charge of −1 the defect can capture a hole from the valence-band top, which frees 0.80 eV. The atoms then move, by 9.3 amu^½ Å in mass-weighted distance, and give 0.64 eV to phonons, so the emission peaks at 0.15 eV. Of that relaxation, 0.04 eV is the correction for the cell's size, mostly for the ions' polarisation beyond it. The motion and its forces are only those within the cell. By the forces that set off that motion, the phonons' mean energy is 6 meV, and so the Huang–Rhys factor is 114. That makes the band 0.14 eV wide at half its height in the cold, and 0.43 eV at 300 K. The two states' parabolas cross 0.01 eV up, which is the classical barrier to capture without light. Any error in DD-RSH-CAM's gap passes into these energies. This capture is at the level (0/−1), 0.80 eV above the valence-band top and 0.51 eV below the conduction-band bottom. That isn't among the levels above, since the state at a charge of 0 misses being stable by 0.17 eV where it comes nearest."]}, "run_times": ["HSE06 single point, with a search for lower states, in our DFT code, 2 runs (48 atoms): 141 to 244 s each on 8 vCPUs (AMD EPYC).", "HSE06 relaxation, with a search for lower states, in our DFT code, 4 runs (48 atoms): 84 to 391 s each on 8 vCPUs (AMD EPYC, Intel Xeon).", "HSE06 band edges of the host in our DFT code (8 atoms): 8 s on 16 vCPUs (AMD EPYC).", "HSE06 relaxation of the host's own cell in our DFT code (8 atoms): 38 s on 8 vCPUs (Intel Xeon).", "HSE06 band edges of the host in our DFT code (8 atoms): 20 s on 8 vCPUs (AMD EPYC).", "DD-RSH-CAM single point, with a search for lower states, in our DFT code, 2 runs (48 atoms): 209 to 494 s each on 8 vCPUs (AMD EPYC, Intel Xeon).", "DD-RSH-CAM relaxation, with a search for lower states, in our DFT code, 4 runs (48 atoms): 121 to 440 s each on 8 vCPUs (AMD EPYC, Intel Xeon).", "DD-RSH-CAM band edges of the host in our DFT code (8 atoms): 10 s on 16 vCPUs (AMD EPYC).", "DD-RSH-CAM relaxation of the host's own cell in our DFT code (8 atoms): 96 s on 8 vCPUs (Intel Xeon).", "DD-RSH-CAM band edges of the host in our DFT code (8 atoms): 53 s on 8 vCPUs (Intel Xeon).", "HSE06 single point of a reference in our DFT code, 2 runs (2 atoms): 16 to 28 s each on 8 vCPUs (AMD EPYC).", "r²SCAN+rVV10 single point, with a search for lower states, in our DFT code, 3 runs (48 atoms): 36 to 63 s each on 8 vCPUs (AMD EPYC, Intel Xeon).", "r²SCAN+rVV10 single point of a reference in our DFT code, 2 runs (2 atoms): 3 to 7 s each on 8 vCPUs (AMD EPYC, Intel Xeon).", "G₀W₀ of the host in our DFT code (8 atoms): 31 s on 16 vCPUs (Intel Xeon).", "G₀W₀ of a doped supercell in our DFT code, 2 runs (48 atoms): 81 to 110 s each on 16 vCPUs (Intel Xeon)."]}